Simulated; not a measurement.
{"material": "amorphous Si oxynitride with 64% N", "nominal_atomic_percent": {"N": 38.55, "O": 21.69, "Si": 39.76}, "how_its_cells_were_made": "The learned potential PET-MAD-S 1.6 cooled 6 melts of about 98 atoms (starting temperature 3800 to 4400 K) at 83 to 98 K/ps, with its pressure corrected to DFT's, to 45% of their starting temperature, and then to 300 K in a few ps. VASP, in r²SCAN+rVV10 without spin, then relaxed each glass's atoms and volume at 0 K. Springs kept the hot anions from pairing. So fast a quench leaves more disorder than a real glass has, and the composition may really crystallise or unmix.", "cell": "Number 5 of 6. One cell's values scatter about the glass's.", "atoms_in_the_cell": {"N": 38, "O": 21, "Si": 39}, "structure": {"method": "A learned potential's quench, last relaxed in r²SCAN+rVV10 by our DFT code.", "cubic_cell_side_angstrom": 10.298, "positions_angstrom": {"N": [[1.14, 6.53, 3.91], [7.21, 0.96, 4.13], [4.11, 1.88, 8.3], [2.23, 7.52, 1.91], [6.76, 7.19, 6.49], [5.71, 1.87, 6.16], [6.82, 4.2, 7.49], [6.8, 1.65, 8.82], [5.55, 6.85, 0.96], [0.02, 9.79, 7.52], [1.6, 4.72, 1.73], [2.59, 0.99, 5.58], [0.27, 9.16, 4.62], [5.67, 4.34, 4.81], [5.98, 9.58, 0.06], [8.19, 5.53, 4.53], [4.2, 7.77, 7.2], [1.66, 1.39, 3.14], [7.16, 1.61, 1.2], [8.66, 10.05, 9.69], [9.52, 7.18, 6.1], [1.56, 7.33, 6.5], [9.23, 2.32, 8.35], [5.39, 9.78, 7.74], [2.61, 10.0, 8.11], [9.73, 3.6, 3.31], [0.8, 8.58, 9.97], [8.16, 7.46, 0.43], [8.12, 3.05, 5.5], [3.54, 8.01, 9.76], [9.3, 0.57, 2.68], [2.85, 2.57, 0.57], [7.66, 4.11, 10.11], [0.91, 1.08, 9.72], [10.07, 8.45, 2.16], [10.13, 1.45, 4.94], [5.21, 9.52, 5.12], [3.85, 5.6, 3.05]], "O": [[3.36, 5.36, 5.93], [9.52, 5.28, 0.98], [6.85, 4.13, 2.38], [6.25, 6.57, 3.43], [0.28, 2.48, 1.42], [8.12, 0.47, 6.67], [1.06, 3.94, 9.5], [5.56, 6.21, 8.76], [4.67, 8.46, 2.69], [0.2, 4.68, 5.73], [2.46, 10.13, 1.04], [3.07, 3.44, 4.33], [7.48, 9.32, 2.15], [4.5, 1.31, 3.67], [8.27, 6.05, 8.6], [8.05, 8.41, 4.34], [5.29, 3.2, 0.32], [2.45, 9.34, 3.8], [1.54, 2.33, 7.53], [3.45, 5.25, 10.09], [3.75, 7.46, 4.77]], "Si": [[8.97, 0.5, 8.11], [6.68, 8.29, 0.84], [4.5, 6.56, 9.94], [2.21, 5.99, 2.65], [5.58, 8.53, 6.53], [4.01, 8.87, 4.09], [6.79, 3.26, 1.01], [0.57, 6.26, 5.53], [3.95, 8.97, 8.38], [0.56, 2.51, 8.81], [1.66, 1.32, 0.98], [2.31, 8.53, 0.57], [7.64, 0.68, 2.5], [4.17, 2.37, 9.89], [6.83, 5.94, 7.79], [9.1, 9.19, 3.34], [8.34, 5.76, 10.23], [1.08, 9.87, 8.87], [6.77, 5.07, 3.71], [8.05, 7.1, 5.3], [10.25, 1.93, 3.2], [8.48, 1.39, 5.34], [7.71, 3.17, 8.64], [7.11, 0.47, 10.11], [5.66, 0.83, 4.78], [9.21, 4.19, 4.84], [0.23, 8.52, 6.35], [9.52, 8.63, 0.44], [1.19, 0.37, 4.67], [4.02, 4.73, 4.56], [2.71, 1.24, 7.31], [6.51, 3.42, 5.99], [3.03, 1.87, 4.14], [3.17, 6.96, 6.21], [1.17, 8.16, 3.2], [5.6, 1.16, 7.72], [2.29, 4.21, 0.28], [4.93, 6.85, 2.53], [0.02, 4.14, 1.82]]}}, "density": {"method": "The volume that VASP's r²SCAN+rVV10 gave after the learned potential's quench.", "known_error": "It was 4% from the measured density (root mean square) in 45 oxide glasses and dense films.", "g_per_cm3": 2.99}, "thermal_conductivity": {"method": "Calculated by the harmonic theory of Allen and Feldman, in r²SCAN+rVV10 without spin, by our plane-wave PAW DFT code. That relaxed the cell's atoms again at its volume, to 0.003 eV/Å, and found its force constants by perturbation theory, at 500 eV and Γ. They were interpolated to 4×4×4 wavevectors, with the long-ranged forces of the Born charges. A mode's diffusivity sums its couplings to the others by the heat flux, and we gave that sum's delta function a Gaussian's standard deviation of 1.8 meV, which is four spacings of the lower half of the modes. The modes have Bose–Einstein statistics, and the structure is frozen at every temperature. Anharmonicity, the long free paths of sound waves, any electrons' heat and a film's interfaces are left out.", "known_error": "It usually reads low, and it failed its check on films. For about 55 bulk oxide glasses at room temperature, it gave a median 0.8 of the measured value, and 0.65 to 1.1 for eight in ten. About a quarter of those were measured as diffusivities, which we multiplied by our own heat capacities. For 19 oxide and nitride films the median was 0.8 too, but that range was 0.5 to 1.6, and it predicted the changes between one laboratory's films no better than assuming none. In–Zn and In–Ga–Zn oxides read 0.45 to 0.75, and no oxide of Hf or Zr could be checked. Other temperatures are nearly unchecked, and the cold values can be much lower still, as Si₃N₄'s was at 100 K.", "cautions": ["Some of these results are doubtful; see the notes after them."], "at_300_k_w_per_m_k": 1.32, "along_x_y_and_z_at_300_k_w_per_m_k": [1.36, 1.37, 1.24], "by_temperature_w_per_m_k": {"100 K": 0.47, "150 K": 0.771, "200 K": 1.01, "250 K": 1.18, "300 K": 1.32, "400 K": 1.5, "500 K": 1.62, "600 K": 1.69}, "notes_on_the_results": {"cautions": ["In this cell, halving or doubling the Gaussian changes the value at 100 K by 12%."]}}, "dielectric_response": {"method": "Perturbation theory in r²SCAN+rVV10 by our DFT code, on a shifted 2×2×2 mesh, with the ions' part from the harmonic modes at Γ. One soft mode can dominate that part in a cell.", "known_error": "These weren't themselves checked against measurements. In 356 oxide cells both constants were a median 2% above those of a method in VASP, whose static constant erred by about 25% against measured oxides. That one was 1.6 to 1.8 times too high for five of nine films with much La or Zr, and only 0.4 to 0.6 of the four highest measured constants, those of Nb₂O₅, SrTa₂O₆, LaLuO₃ and a bismuth borate.", "electronic_dielectric_constant": 3.59, "static_dielectric_constant": 8.33, "mean_born_charges_e": {"N": -2.33, "O": -1.97, "Si": 3.33}}, "run_times": ["r²SCAN+rVV10 relaxation, perturbation theory with a field and Allen–Feldman sums in our DFT code (98 atoms): 342 s on 16 vCPUs (AMD EPYC)."]}